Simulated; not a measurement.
{"formula": "PbCdS2", "space_group": "R-3m", "property": "band gap", "method": {"name": "HSE06, without phonons or spin–orbit coupling, but for the values that name the coupling", "program": "dft", "known_error": "In our tests on 56 compounds of Tl, Pb or Bi, HSE06 without spin–orbit coupling missed the measured gap by 0.5 eV on average, and was usually too wide."}, "notes": ["HSE06's band edges were sought on its k-mesh, at points where the ground state's bands lie at or near their edges, and where its own levels pointed to a narrower gap. So a place that symmetry doesn't fix is usually taken from those bands, and is only rough.", "The change that spin–orbit coupling makes to the gap is from HSE06 made self-consistent with it.", "In our tests on 16 gaps under 4 eV, HSE06 with the coupling was 0.2 eV narrower than measured on average, and it can be 1 eV narrower in an ionic crystal.", "Coordinates of k are in the reciprocal axes of the conventional cell."], "values": {"band_gap_eV": 1.53, "gap_type": "indirect", "valence_top_at": "near k = (0.07, 0, 1.47)", "conduction_bottom_at": "zone-boundary point k = (0.5, 0, 0.5)", "least_direct_gap_eV": 1.76, "least_direct_gap_at": "zone-boundary point k = (0, 0, 1.5)", "band_gap_with_spin_orbit_eV": 1.38, "least_direct_gap_with_spin_orbit_eV": 1.52}, "structure": {"cell": {"a": 4.035, "c": 19.828}, "sites": [["Pb", "3a", 0, 0, 0], ["Cd", "3b", 0, 0, 0.5], ["S", "6c", 0, 0, 0.2412]], "relaxed_in": "r²SCAN", "starting_structure": "a calculated one from the Alexandria database"}, "ground_state": {"method": "r²SCAN", "program": "dft", "energy_above_hull_meV_per_atom": 56, "band_gap_eV": 1.2, "band_gap_with_spin_orbit_eV": 1.07, "magnetic_order": "none"}, "run_times": {"this_property": ["HSE06 single point with band energies, 2 runs (4 atoms): 5 s (32 k-points, bands at 1 k-point) and 8 s (196 k-points, bands at 5 k-points) on 16 vCPUs.", "HSE06+SOC single point with band energies (4 atoms, 32 k-points, bands at 1 k-point): 24 s on 16 vCPUs (Intel Xeon).", "Together these used 9.9 vCPU-minutes."]}}